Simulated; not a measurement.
{"material": "amorphous Si₀.₆Lu₀.₄O₁.₈ on 4H-SiC", "family": "amorphous insulators on GaN and silicon carbide", "design": {"channel": "4H-SiC", "host": "Si", "guest": "Lu", "share": 0.4, "nitrogen": 0}, "what": "one cell of amorphous Si₀.₆Lu₀.₄O₁.₈", "formula": "Lu16O72Si24", "method": "Quenched from the melt with the learned potential PET-MAD, which also gave the vibrations, and relaxed with its cell in r²SCAN (our DFT code). The gap with vibrations is from one snapshot, so its difference from the gap at rest is noisy. A gap is at Γ. It passes over one filled level for every 20 anions, and up to as many empty ones that are spread over fewer than ten atoms. The optical permittivity is from r²SCAN in VASP.", "check_against_measurements": {"summary": "Barriers for holes were compared with 18 photoemission values from three groups, mostly of simple oxides on GaN. A change of insulator within one group's values was 0.63 eV off, against 1.03 eV for predicting no change, but among the metal oxides alone it was hardly better than predicting no change. Barriers for electrons failed the same check (1.6 eV off, no better than no change), and oxynitrides, the interface's own dipole and the other properties are unchecked.", "properties": {"barrier for holes": {"bar": "missed, with an error in a change of 0.63 eV, where 0.5 was allowed and predicting no change gives 1.03", "least_change_taken_as_resolved": "0.65 eV"}}, "failed": {"barrier for electrons": "an error in a change of 1.63 eV, against a bar of 0.50 and 1.60 for predicting no change"}}, "caveats": ["The hybrid's gaps of these glasses can miss those of real films by about 2 eV either way. Silica's is 9.9 eV against a measured 8.9 (Afanas'ev and Stesmans, 2000), and MgO's barriers on GaN are 2.3 eV for holes and 0.1 for electrons, against a measured 1.2 and 2.8 (Supardan and colleagues, 2019)."], "caution": "Some of these results are doubtful; see the notes after them.", "quench_ps": 13.8, "partly_crystallised": false, "density_g_cm3": 4.782, "optical_permittivity_zz": 2.661, "gap_ev": {"r2scan": 4.625, "hse06": 5.743, "dielectric_dependent_pbe0": 7.729, "dielectric_dependent_pbe0_with_vibrations": 7.487}, "cations": {"Lu": {"anions_around": 6.0, "median_bond_angstrom": 2.244}, "Si": {"anions_around": 4.0, "median_bond_angstrom": 1.619}}, "largest_force_left_ev_angstrom": 0.048, "structure_from_learned_potential": {"lattice_angstrom": [[11.703, 0.0, 0.0], [0.0, 11.703, 0.0], [0.0, 0.0, 11.703]], "sites_fractional": [["O", 0.7122, 0.9998, 0.4588], ["O", 0.3101, 0.9571, 0.7728], ["O", 0.6475, 0.3219, 0.1016], ["Si", 0.8738, 0.9039, 0.2537], ["O", 0.2611, 0.3658, 0.0828], ["Si", 0.2743, 0.2407, 0.0271], ["Si", 0.111, 0.5111, 0.2548], ["O", 0.2735, 0.653, 0.6958], ["Si", 0.8138, 0.9198, 0.8696], ["O", 0.9183, 0.3908, 0.5385], ["O", 0.1836, 0.7867, 0.9302], ["O", 0.255, 0.507, 0.257], ["O", 0.0906, 0.5141, 0.589], ["O", 0.2123, 0.8998, 0.1199], ["O", 0.7625, 0.2711, 0.9325], ["Si", 0.6757, 0.033, 0.3336], ["Lu", 0.2103, 0.9667, 0.9299], ["Si", 0.9179, 0.686, 0.8718], ["O", 0.1326, 0.7731, 0.4463], ["Si", 0.2115, 0.338, 0.7989], ["O", 0.5761, 0.9553, 0.2744], ["Lu", 0.7536, 0.1316, 0.0751], ["Lu", 0.497, 0.9244, 0.8455], ["Si", 0.5083, 0.8446, 0.3146], ["O", 0.7235, 0.5768, 0.235], ["O", 0.908, 0.1822, 0.796], ["O", 0.0544, 0.4325, 0.1596], ["O", 0.2844, 0.257, 0.8896], ["Lu", 0.5, 0.3745, 0.9774], ["O", 0.5396, 0.3654, 0.3722], ["O", 0.7832, 0.0171, 0.2394], ["O", 0.7516, 0.3351, 0.715], ["Lu", 0.0499, 0.0922, 0.1812], ["O", 0.3354, 0.6288, 0.4764], ["O", 0.9153, 0.198, 0.1231], ["O", 0.4575, 0.5201, 0.636], ["Si", 0.7745, 0.6929, 0.5522], ["O", 0.0699, 0.0285, 0.8368], ["Lu", 0.9238, 0.3199, 0.2584], ["O", 0.915, 0.4067, 0.8329], ["O", 0.753, 0.3393, 0.3306], ["Lu", 0.083, 0.9468, 0.4563], ["O", 0.1939, 0.9927, 0.3168], ["O", 0.8156, 0.0141, 0.9646], ["O", 0.3825, 0.043, 0.1913], ["Si", 0.7098, 0.6992, 0.2878], ["Si", 0.1225, 0.1893, 0.6122], ["Lu", 0.2503, 0.7012, 0.3446], ["Lu", 0.3105, 0.6612, 0.8813], ["O", 0.9069, 0.8218, 0.9018], ["O", 0.7287, 0.7038, 0.4235], ["O", 0.6848, 0.877, 0.8351], ["Si", 0.2452, 0.9612, 0.6516], ["O", 0.331, 0.9023, 0.5568], ["Si", 0.6411, 0.2587, 0.6723], ["Si", 0.7368, 0.3879, 0.0124], ["O", 0.4733, 0.7497, 0.8615], ["O", 0.1545, 0.4395, 0.8678], ["O", 0.4726, 0.7305, 0.6275], ["O", 0.8502, 0.4278, 0.0727], ["O", 0.1869, 0.142, 0.061], ["O", 0.6291, 0.1615, 0.3268], ["O", 0.0198, 0.1851, 0.3213], ["O", 0.0021, 0.6472, 0.7703], ["Si", 0.972, 0.0691, 0.7532], ["Lu", 0.608, 0.4463, 0.2341], ["O", 0.4505, 0.4706, 0.1273], ["O", 0.0098, 0.1016, 0.6187], ["O", 0.3692, 0.8404, 0.2772], ["O", 0.651, 0.1326, 0.7219], ["O", 0.7942, 0.7932, 0.23], ["Si", 0.8378, 0.2948, 0.8162], ["O", 0.7216, 0.7967, 0.6283], ["Lu", 0.7066, 0.9814, 0.6323], ["O", 0.1224, 0.2899, 0.5188], ["Si", 0.4287, 0.4222, 0.7272], ["O", 0.5277, 0.9401, 0.6613], ["O", 0.583, 0.0675, 0.0573], ["Si", 0.0494, 0.4114, 0.5078], ["O", 0.9108, 0.6757, 0.5627], ["O", 0.0597, 0.4533, 0.3708], ["O", 0.1268, 0.8913, 0.6377], ["O", 0.6494, 0.4671, 0.9428], ["Si", 0.4501, 0.0759, 0.0739], ["O", 0.2219, 0.0908, 0.595], ["O", 0.9779, 0.6382, 0.9906], ["Lu", 0.0958, 0.6959, 0.6159], ["O", 0.4189, 0.4807, 0.8539], ["Si", 0.6448, 0.2822, 0.3987], ["O", 0.1247, 0.2505, 0.7359], ["O", 0.2719, 0.5936, 0.0507], ["O", 0.3904, 0.0006, 0.974], ["O", 0.0987, 0.6491, 0.2349], ["O", 0.9312, 0.9148, 0.3764], ["Si", 0.3121, 0.4882, 0.1278], ["Lu", 0.6402, 0.6911, 0.7628], ["Si", 0.4604, 0.8588, 0.5746], ["Lu", 0.0794, 0.7646, 0.0821], ["O", 0.3049, 0.368, 0.6999], ["Lu", 0.8879, 0.5122, 0.6716], ["O", 0.8658, 0.9741, 0.7442], ["O", 0.6495, 0.2567, 0.5347], ["O", 0.5132, 0.8483, 0.4501], ["O", 0.7203, 0.5838, 0.6232], ["O", 0.7937, 0.6378, 0.8396], ["Si", 0.286, 0.9507, 0.2249], ["Lu", 0.0119, 0.461, 0.9822], ["O", 0.5721, 0.7333, 0.2658], ["O", 0.4114, 0.2119, 0.0545], ["Si", 0.3764, 0.6291, 0.6054], ["O", 0.5286, 0.3247, 0.7291], ["O", 0.9735, 0.9119, 0.1561]]}, "structure_after_r2scan": {"lattice_angstrom": [[11.59, 0.185, 0.173], [0.185, 11.654, 0.073], [0.173, 0.073, 11.898]], "sites_fractional": [["O", 0.7221, 0.9902, 0.4533], ["O", 0.3085, 0.9589, 0.7737], ["O", 0.6423, 0.3237, 0.1021], ["Si", 0.8803, 0.9035, 0.2433], ["O", 0.2556, 0.3718, 0.0705], ["Si", 0.2652, 0.2398, 0.0288], ["Si", 0.1041, 0.5151, 0.2581], ["O", 0.2766, 0.6536, 0.6973], ["Si", 0.8139, 0.9249, 0.861], ["O", 0.929, 0.3905, 0.5526], ["O", 0.1883, 0.7974, 0.9299], ["O", 0.2497, 0.5032, 0.2521], ["O", 0.1043, 0.5144, 0.5809], ["O", 0.2191, 0.8908, 0.1304], ["O", 0.7589, 0.2706, 0.9325], ["Si", 0.677, 0.0316, 0.335], ["Lu", 0.2064, 0.9767, 0.932], ["Si", 0.9245, 0.6899, 0.871], ["O", 0.1327, 0.7796, 0.4464], ["Si", 0.2022, 0.3253, 0.8006], ["O", 0.5728, 0.96, 0.283], ["Lu", 0.754, 0.1299, 0.073], ["Lu", 0.4955, 0.9305, 0.8391], ["Si", 0.5133, 0.8442, 0.3204], ["O", 0.7314, 0.5717, 0.2371], ["O", 0.9056, 0.182, 0.7894], ["O", 0.0452, 0.4446, 0.1626], ["O", 0.2624, 0.2362, 0.8925], ["Lu", 0.4967, 0.3769, 0.9762], ["O", 0.5271, 0.367, 0.3676], ["O", 0.7787, 0.0113, 0.2323], ["O", 0.747, 0.3312, 0.7157], ["Lu", 0.0461, 0.0897, 0.2031], ["O", 0.3376, 0.6339, 0.4782], ["O", 0.9096, 0.1942, 0.1336], ["O", 0.4504, 0.5057, 0.6312], ["Si", 0.7784, 0.6868, 0.5539], ["O", 0.0715, 0.0299, 0.8274], ["Lu", 0.914, 0.3276, 0.2551], ["O", 0.9084, 0.4056, 0.8362], ["O", 0.7438, 0.3446, 0.3357], ["Lu", 0.0879, 0.9541, 0.4592], ["O", 0.1996, 0.9989, 0.3203], ["O", 0.8126, 0.0205, 0.9522], ["O", 0.3836, 0.0406, 0.187], ["Si", 0.719, 0.6923, 0.2946], ["Si", 0.1262, 0.1892, 0.6065], ["Lu", 0.2498, 0.7004, 0.3453], ["Lu", 0.3138, 0.6686, 0.8777], ["O", 0.9087, 0.8261, 0.8922], ["O", 0.7308, 0.6879, 0.4288], ["O", 0.6861, 0.8804, 0.8296], ["Si", 0.2454, 0.9575, 0.6545], ["O", 0.3338, 0.892, 0.564], ["Si", 0.6373, 0.2585, 0.6742], ["Si", 0.7324, 0.3877, 0.0114], ["O", 0.4756, 0.7543, 0.8586], ["O", 0.143, 0.4283, 0.8675], ["O", 0.4802, 0.7186, 0.6278], ["O", 0.8444, 0.4241, 0.0716], ["O", 0.1817, 0.143, 0.0762], ["O", 0.6298, 0.1619, 0.3384], ["O", 0.0186, 0.2031, 0.3256], ["O", 0.0098, 0.6482, 0.7689], ["Si", 0.9734, 0.0695, 0.7449], ["Lu", 0.6032, 0.4503, 0.2338], ["O", 0.4429, 0.4765, 0.1213], ["O", 0.0123, 0.1034, 0.6112], ["O", 0.3742, 0.8402, 0.2853], ["O", 0.6465, 0.1281, 0.7151], ["O", 0.809, 0.7872, 0.2478], ["Si", 0.8335, 0.2949, 0.8151], ["O", 0.7248, 0.7946, 0.6258], ["Lu", 0.7086, 0.9784, 0.626], ["O", 0.1349, 0.2893, 0.5135], ["Si", 0.4222, 0.4184, 0.7322], ["O", 0.5298, 0.9331, 0.6577], ["O", 0.5832, 0.0685, 0.056], ["Si", 0.0574, 0.4117, 0.5072], ["O", 0.9168, 0.674, 0.5621], ["O", 0.0556, 0.4562, 0.373], ["O", 0.1269, 0.8908, 0.6393], ["O", 0.6456, 0.4707, 0.9434], ["Si", 0.4485, 0.0767, 0.07], ["O", 0.2269, 0.087, 0.5935], ["O", 0.9835, 0.6421, 0.9878], ["Lu", 0.1011, 0.6957, 0.6137], ["O", 0.41, 0.4838, 0.8534], ["Si", 0.6349, 0.2862, 0.4027], ["O", 0.1189, 0.2482, 0.7284], ["O", 0.2572, 0.6007, 0.0493], ["O", 0.3895, 0.0059, 0.9713], ["O", 0.0949, 0.6543, 0.2437], ["O", 0.9548, 0.9449, 0.3465], ["Si", 0.3029, 0.4917, 0.1218], ["Lu", 0.6473, 0.6945, 0.7682], ["Si", 0.466, 0.8487, 0.5765], ["Lu", 0.0914, 0.7586, 0.0823], ["O", 0.3037, 0.3567, 0.7098], ["Lu", 0.8979, 0.514, 0.6794], ["O", 0.8678, 0.9761, 0.7354], ["O", 0.6358, 0.268, 0.5386], ["O", 0.5203, 0.8392, 0.4532], ["O", 0.7276, 0.5818, 0.6327], ["O", 0.801, 0.6393, 0.8443], ["Si", 0.2902, 0.9488, 0.2275], ["Lu", 0.0057, 0.4615, 0.985], ["O", 0.5826, 0.7346, 0.2686], ["O", 0.4055, 0.2138, 0.0501], ["Si", 0.3794, 0.6246, 0.6043], ["O", 0.5261, 0.3215, 0.7443], ["O", 0.972, 0.9038, 0.1377]]}, "notes_on_the_results": {"known_limit": "Against 12 measured cases on GaN and SiC, ten of this method's conduction edges were within about 0.8 eV, as often high as low. MgO's was about 3 eV too low, and that of an oxide of Al and Ti 1.5 eV too high. So a change in the barrier for electrons between insulators was no better than predicting none. "}, "run_times": ["r²SCAN and HSE06 on the channel's crystal in our DFT code (8 atoms): 8 s on 16 vCPUs (Intel Xeon).", "melt, quench and vibrations of the glass with PET-MAD, 6 runs (112 atoms): 2,171 to 2,714 s each on 4 vCPUs (AMD EPYC).", "r²SCAN relaxation of the glass in our DFT code, 6 runs (112 atoms): 118 to 541 s each on 16 vCPUs (AMD EPYC, Intel Xeon).", "levels of the glass in our DFT code, once with HSE06 and twice with dielectric-dependent PBE0, 6 runs (112 atoms): 405 to 1,145 s each on 16 vCPUs (AMD EPYC, Intel Xeon).", "melt and quench of the insulator on the channel with PET-MAD, 10 runs (278 atoms): 935 to 1,699 s each on 16 vCPUs (AMD EPYC, Intel Xeon).", "r²SCAN relaxation of the stack in our DFT code, 10 runs (374 atoms): 175 to 424 s each on 16 vCPUs (AMD EPYC, Intel Xeon)."]}